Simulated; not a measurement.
{"formula": "BeGeN2", "space_group": "I-42d", "property": "point defect", "of": {"defect": "C on N's site"}, "method": {"name": "r²SCAN supercell at one k-point, searched from several starting structures in PBEsol, corrected for its size, and set against HSE06's band edges", "program": "VASP 6.6.1, with our DFT code for the band edges and the permittivity, and pydefect 0.10.1 for the correction", "known_error": "Twenty-four acceptors' levels were 0.26 eV from measured ones on average, and mostly too deep; formation energies were 0.5 eV off for Schottky and Frenkel pairs, nearly all in halides, and a like calculation of neutral oxygen vacancies was 0.8 eV off."}, "notes": ["Charges from +3 to −1 were calculated, in a supercell of 96 atoms whose images lie 9.8 Å apart. There, at one mean-value k-point, away from Γ, VASP relaxed 15 defect structures with PBEsol, and then, with r²SCAN, the best at each charge that the defect held. A relaxation stops, often at its first step in the second functional, once it is predicted to gain under 4 meV more in the first or 8 meV in the second, and that gain is counted. One that runs out of steps may have up to 50 meV left. The size correction (after Kumagai and Oba) uses a static permittivity of 8.9 to 9.5 by axis.", "The remaining notes are on the crystal's structure and ground state.", "The gap in r²SCAN is typically 20 to 30% too narrow, by our tests."], "caution": "Some of these results are doubtful; see the notes after them.", "values": {"host_band_gap_eV": 4.46, "stable_charges": [1, 0, -1], "transition_levels": [{"charges": "+1/0", "above_valence_band_eV": 0.55, "below_conduction_band_eV": 3.91}, {"charges": "0/-1", "above_valence_band_eV": 1.61, "below_conduction_band_eV": 2.85}], "formation_energy_with_fermi_level_at_valence_band_top_eV": {"+3": 3.4, "+2": 3.64, "+1": 2.74, "0": 3.29, "-1": 4.91}, "formation_energy_with_fermi_level_in_mid_gap_eV": 2.68, "growth_for_these_energies": {"chemical_potentials_from_elements_at_0_K_eV": {"C": 0.0, "N": -0.76}, "in_equilibrium_with": ["elemental C", "elemental Ge", "solid Be₃N₂ from the Materials Project"]}, "unpaired_electrons": {"+1": 2, "0": 1, "-1": 0}, "capture_of_a_carrier": {"charge_before": 0, "captures": "electron", "zero_phonon_line_eV": 2.85, "relaxation_energy_eV": 0.83, "mean_phonon_energy_meV": 83, "huang_rhys_factor": 10.1, "classical_barrier_to_nonradiative_capture_eV": 1.21, "emission_peak_if_radiative_eV": 2.01, "emission_width_at_300_K_eV": 0.65}}, "structure": {"cell": {"a": 4.177, "c": 8.429}, "sites": [["Be", "4a", 0, 0, 0], ["Ge", "4b", 0, 0, 0.5], ["N", "8d", 0.2321, 0.25, 0.125]], "relaxed_in": "r²SCAN", "starting_structure": "a calculated one from the Alexandria database"}, "ground_state": {"method": "r²SCAN", "program": "our DFT code", "energy_above_hull_meV_per_atom": 0, "magnetic_order": "none"}, "notes_on_the_results": {"notes": ["Aligned by the mean electrostatic potential, HSE06's valence-band top lies 0.60 eV below r²SCAN's, and its conduction-band bottom 0.07 eV above r²SCAN's, whose gap is 3.79 eV with the supercell's settings. Unless it is said below, a deep level stays put while those edges move, so its depth changes by that edge's shift.", "At a charge of −1, it has 2 Be at 1.76 Å and 2 Ge at 1.86 Å, where N had 2 Be at 1.77 Å and 2 Ge at 1.86 Å. At a charge of 0, with one unpaired electron and 50% of the atoms' spin on one C, it has 2 Be at 1.80 to 1.95 Å and 2 Ge at 1.90 Å, where N had 2 Be at 1.77 Å and 2 Ge at 1.86 Å. At a charge of +1, with two unpaired electrons and 45% of the atoms' spin on one C, it has 2 Ge at 1.93 Å and 2 Be at 1.96 Å, where N had 2 Be at 1.77 Å and 2 Ge at 1.86 Å.", "At a charge of +3 it or the atoms near it can rearrange, but the best such structure that was found misses being stable by 0.65 eV where it comes nearest: it has 1 N at 1.33 Å and 1 Ge at 1.97 Å, where N had 2 Be at 1.77 Å and 2 Ge at 1.86 Å (of which 2 Be are now 1.98 to 2.20 Å away and 1 Ge is now 2.19 Å away), and lies 0.4 Å off the site, and one N atom has moved 1.1 Å towards the defect's site.", "By these energies the crystal can't form from N₂ at 1000 K and 1 bar (−1.03 eV for N), so the growth that needs the least of that gas is taken, whether or not it is the best.", "At a charge of 0 the defect can capture an electron from the conduction-band bottom, which frees 2.85 eV. The atoms then move, by 1.4 amu^½ Å in mass-weighted distance, and give 0.83 eV to phonons, so the emission peaks at 2.01 eV. Of that relaxation, 0.19 eV is the correction for the cell's size, mostly for the ions' polarisation beyond it. The motion and its forces are only those within the cell. By the forces that set off that motion, the phonons' mean energy is 83 meV, and so the Huang–Rhys factor is 10. That makes the band 0.62 eV wide at half its height in the cold, and 0.65 eV at 300 K. The two states' parabolas cross 1.2 eV up, which is the classical barrier to capture without light. Any error in HSE06's gap passes into these energies. Stiff modes rule the phonons' mean energy, so the Huang–Rhys factor is a lower bound. In our tests in GaN, this method's emission peaks were 0.15 to 0.9 eV too low.", "At a charge of +2, where it isn't stable, the last carriers may be the band's own, which only so small a cell holds near the defect. The size correction reaches 1.7 eV, so the energy at a charge of +3 is less sure. The level (+1/0) lies inside r²SCAN's own valence band, and would leave the gap if it moved with that edge to HSE06's. Each charge's spin was chosen at a k-point that splits degenerate levels, and in PBEsol unless another came close there, so a higher one may be the true one. Only the nearest neighbours are listed, so longer bonds may be left out. HSE06 often makes so wide a gap too narrow, by a few tenths of an eV or, in the widest, by over 2 eV, so levels may lie further from one edge or both than is given, and one just inside the true gap may be missed. The edges' error also passes into the formation energies of charged states, and of those with a shallow or localised carrier.", "Another form of this crystal is 3 meV per atom lower, so this one may be unstable to a distortion that this supercell can't hold."]}, "run_times": {"this_property": ["Our DFT code, r²SCAN single point (8 atoms, 128 k-points): 6 s on 4 vCPUs (AMD EPYC).", "Our DFT code, HSE06 single point with band energies (8 atoms, 75 k-points, bands at 1 k-point): 10 s on 16 vCPUs (AMD EPYC).", "Our DFT code, r²SCAN single point with band energies (8 atoms, 245 k-points, bands at 4 k-points): 4 s on 4 vCPUs (AMD EPYC).", "Our DFT code, r²SCAN DFPT Γ-point phonons, permittivity and Born charges with their ground state (8 atoms, 128 k-points, further k-points of its own for the field's response): 21 s on 4 vCPUs (AMD EPYC).", "pydefect, finite-size charge corrections, 24 runs: 2 to 4 s each on 4 vCPUs (AMD EPYC), summing to 67 s.", "Its runs, timed or not, include those on the perfect crystal, and any on an element, but not those behind its hull of competing phases."]}}